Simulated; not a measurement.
{"material": "amorphous SiO₂/largely crystalline HfO₂ with an oxide layer of 50% Mg and 50% Y", "family": "dipole layers between amorphous silica and largely crystalline hafnia", "design": {"dopant": "Mg", "codopant": "Y", "share": 50}, "added_cations_1e14_per_cm2": {"Mg": 3.63, "Y": 3.63}, "method": "Learned potentials made this structure. NEP89 quenched the two films, and PET-MAD relaxed them, and then, with every mass set to 25 u, melted the middle of the stack at 5000 K, held it at 3200 K for 4.5 ps, cooled it to 1400 K in 9 ps and then to 100 K, and relaxed it. r²SCAN at 500 eV (PAW, Γ point, dipole correction) then relaxed it for up to 12 steps, towards 0.12 eV/Å. Atoms tagged 0 stayed where the potentials put them, and those tagged 2 moved as one body. The undoped stacks' and crystalline oxides' values were calculated beforehand in the DFT code, with the same PAW files. A threshold shift is the vacuum step of a blank, which is the same stack with a layer of HfO₂, less this stack's.", "check_against_measurements": "This method missed its check: for six elements, differences between mean shifts were 0.32 V off, where 0.25 was allowed and predicting no change gives 0.44. That supports a large change's direction, and not its size. The other quantities are unchecked. Measured with Y alone, in other stacks: −0.14 V for 0.1 nm of its oxide, and −0.22 V for 0.7 nm (Zheng et al., IEEE Transactions on Electron Devices, 2022).", "limits": "There is no silicon channel, gate metal or fixed charge, and the layer was put at the interface by hand. The potentials have no explicit long-range electrostatics. PET-MAD's energies favour large dipoles more than r²SCAN's do, so it probably exaggerates differences between layers. The slab's free faces can set its gap. The melt's height is fixed by an assumed volume for each oxide, which the added thickness mostly repeats.", "note": "This is one small glass. Its step scatters from glass to glass by 0.6 to 1.2 V, depending on the layer, so only the mean of many is a prediction. A state's shares are as the DFT code divides it among the atoms, and another division would give other shares.", "zero_of_the_shifts": "The blank only adds HfO₂ to HfO₂, which should shift nothing, yet its vacuum step lies 0.26 ± 0.05 V from that of the stack with no layer, for an unknown cause. So the zero of these shifts is unsure by about that much, and those from the blank were mostly more negative than the measured ones.", "threshold_shift_of_all_cells_V": {"mean": -0.422, "standard_error": 0.072, "cells": 128, "mean_from_the_stack_with_no_layer": -0.158}, "r2SCAN": {"vacuum_step_hafnia_less_silica_eV": -0.513, "slab_gap_eV": 4.117, "highest_filled_state_shares": {"Si": 0.0, "O": 0.96, "Hf": 0.04, "Y": 0.0, "Mg": 0.0}, "lowest_empty_state_shares": {"Si": 0.02, "O": 0.45, "Hf": 0.44, "Y": 0.08, "Mg": 0.01}, "threshold_shift_V": -1.509, "largest_force_left_eV_per_angstrom": 0.064, "dopants": {"Mg": {"effective_coordination_number": 4.26, "oxygen_bond_angstrom": 2.012, "share_of_its_oxygens_on_Si": 0.5, "share_of_its_oxygens_on_Hf": 0.56}, "Y": {"effective_coordination_number": 5.6, "oxygen_bond_angstrom": 2.293, "share_of_its_oxygens_on_Si": 0.33, "share_of_its_oxygens_on_Hf": 0.67}}, "Si_O_Si_bridges": 43, "oxygens_on_one_Si": 10, "O_O_bonds": 0}, "structure_from_the_learned_potentials": {"cell_angstrom": [10.5, 10.5, 29.0], "elements": "Si O Si O Si O Si Si O O O Si O Si O O O Si O O O O Si O Si O O O O Si O O O O O O Si Si Si Si Si O O O O O Si O O O O O O O O O Si O O O Si Si O O O Si O Si O O Si Si O O Hf Hf O O Hf O Hf O O O O Hf Hf O Hf O Hf O O Hf O O O O O Hf O Hf O O O O Hf O O O O Hf O O Hf O O Hf Hf O O Hf O Hf Hf O Hf O O O Hf O O O Hf O O O O O O Hf Hf O O O O Y O O O O Y Y O O O Y Mg Mg Mg Mg", "tags": "010100001111110111111101100110010010111010000111100000100001010011010010121221122121122112221112211121211111221211112211122212121221221222121222111111111111111111", "positions_angstrom": [[3.743, 9.258, 7.476], [5.473, 5.831, 12.289], [0.996, 9.025, 6.635], [7.084, 1.22, 12.56], [5.669, 6.847, 7.643], [3.729, 0.395, 7.69], [1.188, 6.043, 6.316], [9.689, 3.949, 6.084], [9.886, 8.612, 12.18], [1.32, 2.404, 14.083], [7.22, 3.848, 12.675], [8.723, 1.22, 9.554], [1.395, 7.273, 10.276], [1.479, 5.849, 11.022], [6.398, 7.084, 9.068], [7.485, 8.296, 13.551], [3.663, 4.189, 13.56], [6.235, 4.564, 11.58], [0.466, 4.86, 10.171], [9.195, 10.475, 10.502], [5.157, 3.531, 11.102], [3.064, 5.565, 11.313], [3.985, 4.706, 6.437], [9.318, 2.63, 13.19], [3.857, 5.556, 12.752], [5.349, 4.508, 5.511], [6.988, 3.467, 7.345], [8.551, 2.43, 10.665], [5.07, 0.976, 10.898], [10.188, 5.199, 8.75], [9.614, 4.097, 7.712], [0.145, 0.47, 12.765], [8.946, 6.193, 9.034], [3.477, 3.138, 6.675], [2.538, 10.49, 18.744], [4.702, 2.614, 8.757], [5.491, 0.786, 12.451], [8.594, 7.742, 12.549], [4.332, 2.344, 10.336], [4.295, 1.884, 7.373], [8.054, 2.474, 12.224], [2.595, 9.152, 6.327], [4.532, 5.652, 7.687], [8.241, 4.316, 5.379], [0.747, 9.041, 8.246], [2.853, 2.396, 10.889], [0.226, 6.156, 13.922], [7.847, 7.378, 11.17], [9.166, 6.38, 13.31], [8.18, 1.117, 6.341], [0.695, 7.567, 5.968], [9.844, 1.242, 8.35], [0.072, 10.287, 6.147], [0.232, 5.026, 5.498], [1.278, 9.765, 10.668], [2.716, 5.594, 5.912], [6.854, 4.629, 6.193], [5.634, 1.477, 6.56], [7.288, 1.22, 8.751], [5.2, 9.819, 13.028], [9.772, 1.103, 6.699], [10.398, 9.996, 11.501], [5.046, 8.304, 7.14], [3.22, 8.6, 8.87], [7.172, 4.989, 10.37], [7.619, 6.447, 9.879], [6.85, 6.189, 6.703], [1.697, 8.671, 9.52], [0.929, 5.877, 7.927], [10.278, 2.436, 5.9], [10.41, 1.637, 13.883], [7.044, 1.832, 7.255], [7.305, 7.89, 18.963], [3.075, 3.0, 21.608], [3.937, 1.402, 18.142], [1.826, 6.492, 23.195], [5.929, 4.747, 23.619], [5.395, 8.323, 15.32], [3.629, 8.667, 18.5], [0.679, 4.743, 23.621], [1.826, 2.994, 23.195], [5.233, 3.163, 17.87], [8.324, 2.994, 21.609], [9.77, 1.274, 15.334], [6.453, 1.512, 15.673], [9.738, 8.242, 22.091], [7.076, 2.995, 23.195], [0.082, 3.198, 17.712], [8.143, 1.516, 16.617], [0.682, 8.243, 23.615], [4.488, 8.246, 22.09], [5.603, 9.996, 21.805], [4.882, 4.716, 20.004], [3.68, 4.631, 18.35], [8.076, 9.976, 16.885], [0.681, 1.245, 23.618], [8.323, 6.498, 21.608], [5.013, 1.483, 19.874], [9.795, 6.317, 18.058], [4.427, 6.619, 15.818], [3.122, 4.748, 23.567], [6.106, 6.566, 19.622], [0.352, 6.491, 21.805], [1.007, 5.807, 12.572], [4.837, 6.519, 17.925], [1.938, 8.125, 19.496], [8.841, 8.25, 17.863], [9.917, 8.32, 19.893], [0.354, 2.995, 21.804], [3.073, 9.994, 21.607], [4.633, 10.104, 17.416], [9.739, 4.743, 22.092], [10.18, 4.643, 20.005], [8.248, 7.309, 16.193], [0.772, 9.919, 19.551], [3.777, 6.833, 13.772], [8.373, 1.248, 23.566], [1.825, 9.993, 23.192], [1.311, 8.804, 15.94], [7.904, 2.341, 18.544], [2.04, 5.517, 18.801], [9.739, 1.245, 22.091], [5.931, 1.245, 23.62], [7.075, 6.496, 23.194], [6.332, 3.033, 19.611], [3.123, 8.245, 23.565], [0.608, 6.518, 19.607], [3.123, 1.246, 23.56], [4.765, 8.114, 20.002], [8.37, 4.746, 23.563], [4.488, 4.746, 22.092], [7.304, 4.89, 19.239], [8.374, 8.245, 23.567], [8.323, 9.996, 21.609], [9.028, 4.316, 18.224], [5.602, 2.995, 21.806], [3.074, 6.495, 21.608], [5.932, 8.248, 23.618], [0.001, 1.18, 19.955], [0.35, 9.994, 21.805], [2.603, 2.91, 18.568], [4.491, 1.245, 22.089], [7.077, 9.995, 23.196], [5.602, 6.497, 21.804], [5.892, 5.366, 15.264], [0.656, 7.542, 14.608], [4.586, 1.694, 13.503], [4.379, 10.468, 15.167], [2.286, 10.101, 15.014], [0.19, 9.332, 17.579], [0.072, 4.996, 15.015], [3.363, 4.79, 16.311], [5.044, 3.253, 15.299], [8.078, 5.446, 15.108], [8.228, 3.788, 16.407], [3.506, 1.927, 16.16], [2.865, 7.853, 16.722], [1.487, 3.408, 16.088], [0.883, 2.932, 19.628], [2.833, 2.544, 12.806], [5.52, 7.946, 13.269], [7.294, 8.832, 15.444]]}, "structure_after_r2SCAN": {"cell_angstrom": [10.5, 10.5, 29.0], "elements": "Si O Si O Si O Si Si O O O Si O Si O O O Si O O O O Si O Si O O O O Si O O O O O O Si Si Si Si Si O O O O O Si O O O O O O O O O Si O O O Si Si O O O Si O Si O O Si Si O O Hf Hf O O Hf O Hf O O O O Hf Hf O Hf O Hf O O Hf O O O O O Hf O Hf O O O O Hf O O O O Hf O O Hf O O Hf Hf O O Hf O Hf Hf O Hf O O O Hf O O O Hf O O O O O O Hf Hf O O O O Y O O O O Y Y O O O Y Mg Mg Mg Mg", "tags": "010100001111110111111101100110010010111010000111100000100001010011010010121221122121122112221112211121211111221211112211122212121221221222121222111111111111111111", "positions_angstrom": [[3.743, 9.258, 7.476], [5.456, 5.71, 12.176], [0.996, 9.025, 6.635], [7.045, 1.144, 12.43], [5.669, 6.847, 7.643], [3.729, 0.395, 7.69], [1.188, 6.043, 6.316], [9.689, 3.949, 6.084], [9.868, 8.472, 12.059], [1.27, 2.231, 14.014], [7.26, 3.8, 12.591], [8.725, 1.169, 9.54], [1.419, 7.216, 10.239], [1.506, 5.777, 10.965], [6.398, 7.084, 9.068], [7.507, 8.17, 13.493], [3.65, 4.017, 13.422], [6.238, 4.452, 11.488], [0.456, 4.811, 10.144], [9.145, 10.356, 10.408], [5.195, 3.348, 11.115], [3.085, 5.437, 11.172], [3.985, 4.706, 6.437], [9.248, 2.514, 13.24], [3.839, 5.39, 12.636], [5.349, 4.508, 5.511], [6.988, 3.467, 7.345], [8.628, 2.362, 10.664], [5.015, 0.825, 10.777], [10.188, 5.199, 8.75], [9.614, 4.097, 7.712], [0.043, 0.372, 12.656], [8.946, 6.193, 9.034], [3.477, 3.138, 6.675], [2.494, 10.213, 18.571], [4.702, 2.614, 8.757], [5.474, 0.629, 12.322], [8.6, 7.601, 12.498], [4.311, 2.24, 10.304], [4.295, 1.884, 7.373], [8.051, 2.386, 12.192], [2.595, 9.152, 6.327], [4.532, 5.652, 7.687], [8.241, 4.316, 5.379], [0.747, 9.041, 8.246], [2.827, 2.304, 10.824], [0.218, 5.997, 13.838], [7.771, 7.221, 11.175], [9.18, 6.21, 13.184], [8.18, 1.117, 6.341], [0.695, 7.567, 5.968], [9.844, 1.242, 8.35], [0.072, 10.287, 6.147], [0.232, 5.026, 5.498], [1.265, 9.708, 10.652], [2.716, 5.594, 5.912], [6.854, 4.629, 6.193], [5.634, 1.477, 6.56], [7.288, 1.22, 8.751], [5.24, 9.643, 12.868], [9.772, 1.103, 6.699], [10.341, 9.881, 11.419], [5.046, 8.304, 7.14], [3.22, 8.6, 8.87], [7.112, 4.872, 10.223], [7.587, 6.359, 9.846], [6.85, 6.189, 6.703], [1.699, 8.63, 9.51], [0.929, 5.877, 7.927], [10.278, 2.436, 5.9], [10.36, 1.471, 13.833], [7.044, 1.832, 7.255], [7.282, 7.594, 18.804], [3.046, 2.678, 21.414], [3.878, 1.137, 17.967], [1.797, 6.17, 23.001], [5.9, 4.425, 23.425], [5.363, 8.097, 15.17], [3.601, 8.403, 18.338], [0.651, 4.421, 23.427], [1.798, 2.672, 23.001], [5.19, 2.895, 17.696], [8.295, 2.672, 21.415], [9.743, 0.975, 15.236], [6.424, 1.223, 15.531], [9.709, 7.92, 21.897], [7.047, 2.673, 23.001], [-0.008, 2.881, 17.527], [8.109, 1.226, 16.493], [0.653, 7.921, 23.421], [4.46, 7.924, 21.896], [5.574, 9.674, 21.611], [4.838, 4.422, 19.822], [3.652, 4.379, 18.172], [8.053, 9.708, 16.786], [0.652, 0.923, 23.424], [8.294, 6.176, 21.414], [4.971, 1.182, 19.683], [9.751, 6.013, 17.882], [4.408, 6.388, 15.662], [3.094, 4.426, 23.373], [6.084, 6.272, 19.451], [0.323, 6.169, 21.611], [1.08, 5.707, 12.522], [4.819, 6.24, 17.753], [1.922, 7.823, 19.329], [8.817, 7.951, 17.706], [9.894, 7.99, 19.704], [0.325, 2.673, 21.61], [3.044, 9.672, 21.413], [4.59, 9.849, 17.251], [9.71, 4.421, 21.898], [10.166, 4.335, 19.806], [8.185, 7.028, 16.044], [0.746, 9.609, 19.39], [3.732, 6.661, 13.647], [8.344, 0.926, 23.372], [1.796, 9.671, 22.998], [1.309, 8.637, 15.803], [7.854, 2.054, 18.381], [1.965, 5.258, 18.454], [9.71, 0.923, 21.897], [5.902, 0.923, 23.426], [7.046, 6.174, 23.0], [6.29, 2.736, 19.443], [3.094, 7.923, 23.371], [0.588, 6.209, 19.413], [3.094, 0.925, 23.366], [4.744, 7.817, 19.817], [8.341, 4.424, 23.369], [4.46, 4.424, 21.898], [7.264, 4.586, 19.079], [8.345, 7.923, 23.373], [8.294, 9.674, 21.415], [8.973, 4.048, 18.041], [5.574, 2.673, 21.612], [3.045, 6.173, 21.414], [5.903, 7.926, 23.424], [-0.054, 0.86, 19.761], [0.321, 9.672, 21.611], [2.534, 2.661, 18.348], [4.462, 0.923, 21.895], [7.048, 9.673, 23.002], [5.573, 6.175, 21.61], [5.871, 5.153, 15.082], [0.576, 7.407, 14.507], [4.549, 1.498, 13.378], [4.368, 10.253, 15.01], [2.269, 9.912, 14.837], [0.157, 9.066, 17.428], [0.083, 4.818, 14.905], [3.392, 4.534, 16.135], [5.052, 3.025, 15.195], [8.046, 5.175, 14.921], [8.156, 3.528, 16.229], [3.492, 1.68, 15.994], [2.841, 7.625, 16.548], [1.486, 3.21, 16.007], [0.801, 2.605, 19.41], [2.787, 2.37, 12.747], [5.534, 7.768, 13.137], [7.238, 8.594, 15.371]]}, "run_times": ["melt and quench of 2 cells with the learned potential PET-MAD, 64 runs (162 atoms): 3,751 to 5,517 s each on 4 vCPUs (AMD EPYC).", "r²SCAN relaxation, 128 runs (162 atoms): 134 to 1,151 s each on 16 vCPUs (AMD EPYC, Intel Xeon).", "HSE06 single point, 4 runs (162 atoms): 426 to 586 s each on 16 vCPUs (AMD EPYC)."]}